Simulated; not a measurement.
{"formula": "Zr6In2ON", "space_group": "I4/mmm", "property": "optical response and colour of a metal", "method": {"name": "r²SCAN", "program": "dft", "known_error": "In our tests on 21 metals, its reflectance near 633 nm missed the measured one by 4 percentage points in the median, but by 19 to 28 in copper, TiN and AuAl₂, and in an earlier test by 38 in VN."}, "notes": ["The spectrum is that of independent particles, without local fields or spin–orbit coupling. The free electrons' damping isn't calculated, but taken as 0.1 eV. The transitions between bands are smeared by 0.1 eV, and their lifetimes, which would smooth peaks and dips, are left out.", "A reflectance is a flat surface's at normal incidence, and the colour is that of its mirror reflection in daylight. They and ε are means over polarisations. The film is free-standing and has that mean ε, and the sunlight is AM1.5G. The sphere is far smaller than the wavelength, and a value for a range is a mean over photon energy. The dip is the lowest clear local minimum from 390 to 750 nm, and its place is only rough.", "The lowest plasmon is taken as the first energy at which ε₁ rises through zero with an ε₂ under 2, or under 5 if that zero is sharp. The strongest peak of energy loss can lie far higher. Over 8 eV ε₁ often grazes zero, so the plasmon can be many eV wide, and another zero could have counted. Its energy hasn't been tested against measurement."], "values": {"unscreened_plasma_energy_of_free_electrons_eV": 2.64, "polarisation_of_plasmon_and_onset": "none, as they are those of the mean ε", "lowest_plasmon_eV": 15.59, "interband_onset_eV": null, "reflectance_percent": {"450 nm": 57, "550 nm": 54, "633 nm": 47, "650 nm": 45}, "permittivity_at_633_nm": {"ε1": 11, "ε2": 19}, "dip_in_reflectance": {"wavelength_nm": 690, "reflectance_percent": 43}, "interband_ε2": {"0.5 eV": 72, "0.75 eV": 42, "1 eV": 34, "1.25 eV": 22, "1.5 eV": 17, "2 eV": 20, "3 eV": 15, "5 eV": 6.9}, "colour_CIELAB": {"L*": 78, "a*": -2, "b*": -4, "C*": 5}, "sunlight_absorbed_by_an_opaque_piece_percent": 44, "daylight_through_a_10_nm_film_percent": 19, "width_of_hyperbolic_range_eV": 0.0, "absorption_of_a_small_sphere_in_water_um2_per_um3": {"400 to 700 nm": 12, "700 to 1350 nm": 6.8}, "mean_interband_ε2_from_800_to_2500_nm": 34}, "structure": {"cell": {"a": 6.22, "c": 9.484}, "sites": [["Zr", "4e", 0, 0, 0.2519], ["Zr", "8h", 0.2515, 0.2515, 0], ["In", "4d", 0, 0.5, 0.25], ["O", "2a", 0, 0, 0], ["N", "2b", 0, 0, 0.5]], "relaxed_in": "r²SCAN", "starting_structure": "a calculated one from the Alexandria database"}, "ground_state": {"method": "r²SCAN", "program": "dft", "energy_above_hull_meV_per_atom": 101, "magnetic_order": "none"}, "notes_on_the_results": {"notes": ["The mean ε₁ first rises through zero at 1.45 eV, but with an ε₂ of 18 that is too damped to count as a plasmon. The lowest zero that is sharp, or has little loss, is the plasmon at 15.59 eV.", "Up to 8 eV, the mean ε₂ of the transitions between bands has local peaks of 24 at 2.2 eV and 8.4 at 6.1 eV. It is already over 1 at 0.3 eV, the lowest energy that is looked at, so no onset is given. A clear window, in which it stays under 1 just above the plasmon, is looked for only where the plasmon lies under 5 eV.", "At 633 nm, by axis, ε is 12 + 22i across c and 9.6 + 12i along c. Depending on the polarisation, it reflects 50% across c and 40% along c, a contrast of 10 points.", "Between 0.5 and 5 eV, a small sphere of it in water absorbs with its most prominent peak at 1.61 eV, where its cross-section for each volume is 10 μm² per μm³ and ε is −0.82 + 11i for the polarisation that absorbs most. By 5 eV that cross-section has risen further, to 67. The sphere's plasmon needs ε₁ near −3.5 and a small ε₂.", "From 3.79 eV to 4.19 eV, ε₁ is negative for one polarisation and positive for another, and that is the widest of several such stretches. But to count as hyperbolic it has to be larger in size than ε₂ in both, and no such range is 0.05 eV wide. Within that stretch it comes nearest at 3.98 eV, where ε is −1.3 + 7.7i across c and 1.3 + 8.2i along c."]}, "run_times": {"this_property": ["r²SCAN single point with independent-particle optics (10 atoms, 7×7×7 k-mesh, 140 bands, k·p interpolation between the k-points): 84 s on 4 vCPUs (AMD EPYC)."]}}